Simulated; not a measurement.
{"what": "The least recoil energy that knocks Br off a surface, as in sputtering and in the ion step of plasma atomic layer etching", "surface": "bare Cu(111), then modified (added Br: 4 in the cell, or 6.1 per nm²)", "kick": "It's given to the Br atom, along the outward normal.", "series": "Other records change the material, its ending, the modifier, its coverage, the kicked atoms or the angle.", "method": "Born–Oppenheimer molecular dynamics in plane-wave PAW DFT, with r²SCAN in VASP, a cutoff of 400 eV and no dipole correction. It has a shifted 2×2 mesh, Gaussian smearing of 0.2 eV, whose free energy it follows, and the PAW files Br and Cu.", "search": "The kicked atoms are given one common velocity, and the rest start still, at 0 K. Velocity Verlet moves them on VASP's forces, with no thermostat and a time step that keeps each move under about 0.1 Å. As bonds stretch, the electrons are solved again from spin-polarised starts, and a lower state is taken. A trial near the threshold then goes back to about where that state became the lower. The energy that it still gains is added to the outward motion of the kicked atoms and their ligands. A trial ends once the leading atom has turned back, or has come clear, with whatever it carries, by 2.5 Å more than the covalent radii's sum and at least 4 Å, or by 0.8 Å less once it's over the whole slab and pulled by under 0.2 eV/Å. One that does neither in 1.6 ps or 700 steps, or that nears the slab's next image, counts as not leaving. One that is clear counts as leaving if it has energy to spare. That is its kinetic energy along the normal, less the binding that remains and the numerical drift of the total energy, of which a hot molecule, or one with atoms that weren't kicked, is charged only its rise's share. The binding comes from the slab and the fragment calculated apart, each neutral and as it stands. Kicks are tried until one that takes it off and one that doesn't lie within 6%. That assumes that a stronger kick never does less, which can fail where the atom runs into others or can take them with it. Where that seemed likely, a weaker kick was tried too.", "limits": "This is one site and one direction, and counts only the first flight. What leaves is taken to be neutral, and the electrons stay in their lowest state that was found. Their total spin is free to change, which a real flight may be too quick for, and would then cost more. There are no vibrations, which would spread the threshold, and no spin–orbit coupling, which would lower it for a heavy open-shell atom. It isn't the ion energy at which sputtering begins, since an ion passes on only part of its energy, and that has to be turned outwards.", "check_against_measurements": "Three thresholds in r²SCAN were checked against electron-beam damage. A threshold's largest part is the energy to free an atom, which was checked by 24 elements' cohesive energies, without zero-point or spin–orbit terms. In r²SCAN those are a mean of 0.36 eV (6%) off, and the differences between elements 0.51 eV (25%), of which 94% have the right sign. The three thresholds meet the marks that were set beforehand, but those differences miss theirs, of 20%, so a comparison between elemental solids is rough. Its bonds to other elements weren't checked.", "slab": "Cu₆₀Br₄, over 66 Å². The slab was cut from the bulk crystal, with 5 atomic layers. The lowest 2 are held at the bulk's places. The modified layer is the lowest, in r²SCAN+rVV10 in our DFT code, of those that learned potentials proposed after 10,729 trial structures. A plasma leaves a layer that is less ordered, and often thicker. Its lattice is r²SCAN+rVV10's, from our DFT code. Its free atoms were relaxed in r²SCAN in VASP, to a largest force of 0.04 eV/Å.", "threshold_in_r²SCAN": {"eV": 3.46, "between_eV": [3.449, 3.639], "found": "where the spare energy vanishes, by interpolation", "the_Br_leaves_just_above_it_as": "Br", "ratio_to_the_frozen_removal_energy": 1.06}, "the_kicked_atoms": {"about": "In r²SCAN, before the kick. Bonds are judged by distance, up to 1.25 times the covalent radii's sum, but none is counted between a compound's cations, and only one for an H on a non-metal. Bader's charges scatter by about 0.1 e between like atoms.", "kicked_mass_Da": 79.9, "depth_of_the_Br_under_the_highest_atom_Å": 0.0, "bonds_to_the_rest_Å": {"Br–Cu": [2.5, 2.5, 2.5]}, "Bader_charges_e": {"the_kicked_Br": -0.41, "mean_of_the_atoms_that_hold_it": {"Cu": 0.12}}}, "frozen_removal_energy": {"about": "The energy to take the kicked atoms far away with every atom frozen, theirs and the slab's, as single points on the r²SCAN structure. The slab and the free atoms are each neutral, and each the lowest that a few starting spins led to. The other methods start from r²SCAN's electronic states, and only rVV10 has long-range dispersion. Nothing relaxes, so it's more than a desorption energy.", "eV": {"r²SCAN": 3.25, "r²SCAN+rVV10": 3.48, "PBEsol": 3.39, "RPBE": 2.53}, "the_methods": "agree that it costs energy", "spread_eV": 0.95, "spread_%_of_r²SCAN's": 29.4, "moments_in_r²SCAN_μB": {"free Br": 1, "the slab that is left": 0.0}}, "trials_in_r²SCAN": [{"kick_eV": 3.449, "outcome": "Br comes clear, but would fall back", "after_fs": 173, "steps_calculated": 37, "highest_rise_Å": 2.88, "kinetic_energy_along_the_normal_eV": 0.38, "binding_that_remains_eV": 0.47, "spare_eV": -0.01, "gained_by_changes_of_spin_state_eV": 0.01, "drift_of_the_total_energy_%_of_the_kick": -2.5}, {"kick_eV": 3.639, "outcome": "Br leaves", "after_fs": 162, "steps_calculated": 36, "highest_rise_Å": 2.95, "kinetic_energy_along_the_normal_eV": 0.55, "binding_that_remains_eV": 0.46, "spare_eV": 0.19, "gained_by_changes_of_spin_state_eV": 0.02, "drift_of_the_total_energy_%_of_the_kick": -2.8}, {"kick_eV": 4.844, "outcome": "Br leaves", "after_fs": 114, "steps_calculated": 34, "highest_rise_Å": 2.94, "kinetic_energy_along_the_normal_eV": 1.77, "binding_that_remains_eV": 0.43, "spare_eV": 1.42, "drift_of_the_total_energy_%_of_the_kick": -1.6}], "the_slowest_flight_that_left": {"about": "In r²SCAN, after the kick of 3.639 eV. The rise, the kinetic energy and the pull are along the normal, for the centre of mass of the kicked atoms with any ligands that hung on them, less any that have broken away. Their moment is that within the PAW spheres, which hold only part of it.", "columns": ["fs", "rise_Å", "kinetic_energy_eV", "the_cell's_potential_energy_eV", "pull_back_eV_per_Å", "moment_μB"], "rows": [[17.52, 0.5, 3.09, 0.53, 1.63, 0.0], [38.69, 1.04, 2.19, 1.37, 1.64, 0.0], [64.34, 1.57, 1.43, 2.08, 1.23, 0.0], [90.43, 2.01, 0.99, 2.53, 0.84, 0.0], [126.15, 2.51, 0.7, 2.78, 0.41, 0.31]], "hardest_pull_eV_per_Å": 1.78, "at_a_rise_of_Å": 0.68, "as_Br_comes_clear": {"angle_from_the_normal_deg": 0, "kinetic_energy_of_its_sideways_motion_eV": 0.0, "kinetic_energy_of_the_slab_eV": 0.12, "largest_move_of_an_atom_of_the_slab_Å": 0.2}}, "least_energy_of_a_particle_that_could_give_the_kick": {"about": "By the kinematics of one elastic head-on collision, from the r²SCAN threshold. They hold only for one direct hit from behind the atom, as by an electron that has crossed a thin foil, and aren't thresholds for a plasma's ions.", "an_ion_eV": {"He": 19.0, "Ne": 5.37, "Ar": 3.89, "Kr": 3.46, "Xe": 3.67}, "an_electron_keV": 113.0}, "tests_of_the_method": {"The frozen removal energy in r²SCAN on a shifted 4×4 mesh": {"eV": 3.2, "difference_eV": -0.05, "difference_%": -1.4}}, "structure": {"about": "In Å, with atoms counted from 0.", "cell": [[8.721, 0.0, 0.0], [-4.36, 7.553, 0.0], [0.0, 0.0, 24.2]], "symbols": ["Cu", "Cu", "Cu", "Cu", "Cu", "Cu", "Cu", "Cu", "Cu", "Cu", "Cu", "Cu", "Cu", "Cu", "Cu", "Cu", "Cu", "Cu", "Cu", "Cu", "Cu", "Cu", "Cu", "Cu", "Cu", "Cu", "Cu", "Cu", "Cu", "Cu", "Cu", "Cu", "Cu", "Br", "Cu", "Cu", "Cu", "Cu", "Cu", "Cu", "Cu", "Cu", "Cu", "Cu", "Cu", "Cu", "Cu", "Cu", "Cu", "Cu", "Cu", "Cu", "Br", "Cu", "Cu", "Cu", "Cu", "Cu", "Cu", "Cu", "Cu", "Cu", "Br", "Br"], "positions": [[-1.454, 2.518, 2.0], [-1.454, 5.035, 2.0], [-3.634, 6.294, 2.0], [0.727, 1.259, 2.0], [0.727, 3.776, 2.0], [2.907, 0.0, 2.0], [2.907, 2.518, 2.0], [2.907, 5.035, 2.0], [0.727, 6.294, 2.0], [5.087, 1.259, 2.0], [5.087, 3.776, 2.0], [7.267, 0.0, 2.0], [-0.727, 1.259, 4.056], [-0.727, 3.776, 4.056], [-2.907, 5.035, 4.056], [1.454, 0.0, 4.056], [1.454, 2.518, 4.056], [-0.727, 6.294, 4.056], [3.634, 1.259, 4.056], [3.634, 3.776, 4.056], [1.454, 5.035, 4.056], [5.814, 0.0, 4.056], [5.814, 2.518, 4.056], [3.634, 6.294, 4.056], [0.0, -0.004, 6.114], [-0.005, 2.51, 6.099], [2.176, 1.257, 6.115], [-3.632, 6.291, 8.181], [0.723, 1.259, 8.181], [2.903, -0.006, 8.15], [-2.906, 5.036, 10.209], [1.445, -0.008, 10.205], [-0.73, 6.283, 10.205], [-1.455, 7.551, 12.239], [-2.18, 3.772, 6.114], [-2.185, 6.286, 6.099], [-0.004, 5.033, 6.114], [-5.812, 10.067, 8.181], [-1.457, 5.035, 8.181], [0.723, 3.77, 8.15], [-5.086, 8.813, 10.209], [-0.735, 3.768, 10.205], [-2.91, 10.059, 10.205], [4.36, -0.004, 6.114], [4.356, 2.51, 6.099], [6.537, 1.257, 6.114], [0.729, 6.291, 8.181], [5.083, 1.259, 8.181], [7.264, -0.006, 8.15], [1.454, 5.036, 10.209], [5.806, -0.008, 10.205], [3.631, 6.283, 10.205], [2.906, 7.552, 12.24], [2.18, 3.772, 6.114], [2.176, 6.286, 6.099], [4.356, 5.033, 6.114], [-1.452, 10.067, 8.181], [2.903, 5.035, 8.181], [5.084, 3.77, 8.15], [-0.726, 8.812, 10.209], [3.626, 3.768, 10.205], [1.451, 10.059, 10.205], [0.725, 11.327, 12.239], [-3.635, 11.327, 12.239]], "held_atoms": [0, 1, 2, 3, 4, 5, 6, 7, 8, 9, 10, 11, 12, 13, 14, 15, 16, 17, 18, 19, 20, 21, 22, 23], "kicked_atoms": [33], "direction_of_the_kick": [0, 0, 1], "moves_of_over_0.2_Å_by_the_end_of_the_trial_at_3.639_eV": {"Br 33": [0.0, 0.0, 2.95]}}, "run_times": ["r²SCAN relaxation in VASP (64 atoms): 894 s on 32 vCPUs (AMD EPYC).", "single point in VASP (r²SCAN), 7 runs (63 to 64 atoms): 490 to 1,150 s each on 32 vCPUs (AMD EPYC, Intel Xeon).", "single points of a free atom or molecule in VASP, in several spin states (r²SCAN) (1 atoms): 54 s on 16 vCPUs (AMD EPYC).", "a leg of a r²SCAN trajectory in VASP, 6 runs (64 atoms): 2,096 to 4,915 s each on 32 vCPUs (AMD EPYC, Intel Xeon).", "single points in VASP (r²SCAN, r²SCAN+rVV10, PBEsol, RPBE), 2 runs (63 to 64 atoms): 325 to 490 s each on 32 vCPUs (AMD EPYC, Intel Xeon).", "single points of a free atom or molecule in VASP, in several spin states (r²SCAN, r²SCAN+rVV10, PBEsol, RPBE) (1 atoms): 83 s on 16 vCPUs (AMD EPYC).", "r²SCAN single point in VASP, with Bader's charges by critic2 (64 atoms): 272 s on 32 vCPUs (AMD EPYC)."]}